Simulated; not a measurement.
{"formula": "LaPd7Zn5", "space_group": "Imm2", "property": "orbital make-up of the electronic states", "method": {"name": "r²SCAN, with Löwdin's projections of the states", "program": "our DFT code", "known_error": "In our tests on 61 crystals, our DFT code and VASP agreed within 0.05 eV on a centre and 1 point on a share nine times in ten, but another choice of orbitals often changes a share by 10 to 60% of itself, and typically moves a centre by 0.1 eV, or by 0.3 for an early metal's d and 0.7 for a metal's p."}, "notes": ["Our DFT code projects the states on free atoms' orbitals, made orthogonal by Löwdin's method, and our own script averages over energy, so counts and shares are approximate.", "A shell's centre is the mean energy of the middle 80% of its filled states, over all its element's atoms, and its marks are the means around their 10% and 90% points. Its count includes its share of the bonds, so a formally empty shell has one too.", "In our tests against measurement (in arXiv:1505.05245 and arXiv:2007.11150), r²SCAN put the d states of Zn and Cd 1.6 to 3.2 eV too high.", "Energies are from the Fermi level, and states are counted down to −12 eV, or −17 for La 5d and Zn 3d. A shell may have gaps between its marks, so its centre is a mean and needn't be a level. Weight in a distant band can pull a mark far out, and the centre too.", "Densities of states are of both spins, and are converged to about 5%, except beside narrow peaks and in dips. Those at the Fermi level are averaged over about 0.1 eV, so beside a steep edge they take in its tail.", "The d shell of La is wide enough to take in part of the neighbours' states, so its weight in the filled states and at the Fermi level can be too high.", "The f shell of La is empty in the free atom, so its count is mixed in from other states, and its weight in the filled states and at the Fermi level depends much on the projection."], "caution": "Some of these results are doubtful; see the notes after them.", "structure": {"cell": {"a": 5.265, "b": 8.841, "c": 8.784}, "sites": [["La", "2a", 0, 0, 0], ["Pd", "2a", 0, 0, 0.3384], ["Pd", "2a", 0, 0, 0.6518], ["Pd", "2b", 0, 0.5, 0.7201], ["Pd", "4d", 0, 0.2867, 0.4866], ["Pd", "4d", 0, 0.3437, 0.9973], ["Zn", "2b", 0, 0.5, 0.2613], ["Zn", "8e", 0.2466, 0.2513, 0.7423]], "relaxed_in": "r²SCAN", "starting_structure": "a calculated one from the Alexandria database"}, "values": {"filled_shells": {"La 5d": {"electrons_per_atom": 2.2, "centre_eV": -3.09, "lower_mark_eV": -6.4, "upper_mark_eV": -0.7}, "La 4f": {"electrons_per_atom": 0.2, "centre_eV": -2.27, "lower_mark_eV": -4.7, "upper_mark_eV": -0.4}, "Pd 4d": {"electrons_per_atom": 9.5, "centre_eV": -2.89, "lower_mark_eV": -4.6, "upper_mark_eV": -1.4}, "Zn 3d": {"electrons_per_atom": 10.0, "centre_eV": -7.45, "lower_mark_eV": -7.9, "upper_mark_eV": -6.8}}, "states_at_the_fermi_level_per_eV_per_atom": 0.31, "mean_states_per_eV_per_atom_in_ranges_from_the_fermi_level": {"−1.5 to 0 eV": 0.53, "−0.3 to 0 eV": 0.3, "0 to 0.3 eV": 0.31, "0 to 1.5 eV": 0.37}, "shares_at_the_fermi_level_percent": {"Pd 4d": 34, "La 5d": 10, "La 4f": 1, "Zn 3d": 1, "the rest": 53}, "states_at_the_fermi_level_per_eV_per_atom_of_its_element": {"La 5d": 0.42, "La 4f": 0.06, "Pd 4d": 0.19, "Zn 3d": 0.009}}, "ground_state": {"method": "r²SCAN", "program": "our DFT code", "energy_above_hull_meV_per_atom": 80, "magnetic_order": "none"}, "notes_on_the_results": {"notes": ["Within 1.5 eV of the Fermi level the density of states, per eV and atom and averaged over about 0.1 eV, is highest (1.14) at the lower end of that range. Within 1.5 eV of the Fermi level it is lowest (0.28) at −0.15 eV.", "The rest of the states lies in shells that aren't named, such as most elements' outer s, or in no orbital, as between the atoms. At the Fermi level it is so large that the named shells are a poor description. Most metals' empty p shells aren't projected on, so their neighbours' counts and shares take in part of that weight."]}, "run_times": {"this_property": ["Our DFT code, r²SCAN single point with density of states (13 atoms, 8×8×8 k-mesh, 15×15×15 k-mesh for the density of states): 4.4 min on 16 vCPUs (Intel Xeon)."]}}